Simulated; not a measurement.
{"formula": "Zr5B6", "space_group": "Cmmm", "property": "magnetic moments under pressure", "method": {"name": "r²SCAN, from cells of slightly less and more volume with the shape and atoms relaxed, at 0 K", "program": "dft", "known_error": "In our tests of r²SCAN on three strongly magnetic metals, the net moment's fall with pressure was within 12% of the measured one in two of them, but three times too small in YFe₂, and in 29 crystals whose d ln m/d ln V was 1 or more, another meta-GGA found no magnetic order in half, and typically differed by a factor of two in the rest."}, "caution": "Some of these results are doubtful; see the notes after them.", "structure": {"cell": {"a": 3.218, "b": 24.368, "c": 3.548}, "sites": [["Zr", "2a", 0, 0, 0], ["Zr", "4i", 0, 0.3886, 0], ["Zr", "4j", 0, 0.1953, 0.5], ["B", "4i", 0, 0.2696, 0], ["B", "4j", 0, 0.0765, 0.5], ["B", "4j", 0, 0.462, 0.5]], "relaxed_in": "r²SCAN", "starting_structure": "a calculated one from the Alexandria database"}, "values": {"log_moment_slope_with_log_volume": 0.08, "hydrostatic_bulk_modulus_GPa": 185}, "ground_state": {"method": "r²SCAN", "program": "dft", "energy_above_hull_meV_per_atom": 49, "magnetic_order": "ferromagnetic", "kind_of_order_is_decided_in_this_method": false}, "notes_on_the_results": {"notes": ["With 2% less and more volume (steps of 0.02 in ln V), and the shape and atoms relaxed, in the same magnetic order, the pressure changes by +3.86 and −3.55 GPa, which is a bulk modulus of 185 GPa. Each 1% of volume changes a by 0.28%, b by 0.40% and c by 0.32%.", "The integral of the spin density's size, which is 0.10 μB per atom, changes by +0.12% when squeezed and by +0.44% when stretched, so d ln m/d ln V is 0.08. The net moment changes by +0.008 and −0.003 μB per formula unit.", "Its elastic constants didn't settle whether the structure is mechanically stable, and these results are for it with its symmetry kept.", "The remaining notes are on the crystal's structure and ground state.", "The magnetic order is undecided, since the lowest states are too close to rank with confidence. DFT often gives a metal weak moments that the real one lacks, so this one's may not be real."]}, "run_times": {"this_property": ["r²SCAN relaxation in a fixed cell, 8 runs (11 atoms, 630 k-points, spin-polarised): from 22 s (1 step) to 49 s (4 steps) on 16 vCPUs (AMD EPYC), summing to 4.9 min."]}}